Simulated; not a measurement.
{"series": "CH2CH(O)CCH* → CHCCH(CH)O* + H*, on the clean faces of conductors", "what_changes": "the face", "about": "These values are gathered from the members' own records, and the series may have further members that aren't given here. A pair of members is compared in the methods that have both. The methods disagree on it if two put it in opposite orders, each by more than any stated margin, and it's otherwise too close to tell if one is within that margin. Signs are counted likewise. A percentage is null where the mean size is within the margin. Agreement between methods doesn't show that they're right.", "quantities": [{"quantity": "the reaction's energy, in eV", "methods_and_checks": ["Plane-wave PAW DFT. rev-vdW-DF2 made the structures and vibrations, from starts that learned potentials proposed, and r²SCAN+rVV10, optB88-vdW and RPBE are single points on those structures. optB88-vdW is close kin to rev-vdW-DF2, so their agreement shows little, and RPBE has no dispersion, so it binds large fragments too weakly. A star marks what is adsorbed. Each fragment is alone in its cell on a clean face, where a film that grows is crowded and rough. Energies are electronic, with no zero-point energy unless they say so. Against 9 binding energies of H, O and small molecules on Ru, Rh and Ir, derived from measurements, the mean absolute error was 0.33 eV (29% of the mean size) in rev-vdW-DF2, 0.49 (43%) in r²SCAN+rVV10, 0.33 (29%) in optB88-vdW and 0.29 (25%) in RPBE. In rev-vdW-DF2, all of them were too strong. RPBE's error is mostly that of NH₃ and two alkanes, which it binds too weakly or not at all. In rev-vdW-DF2, 7 differences between them of over 0.2 eV (0.61 on average) were 25% off, and 100% had the right sign. So rev-vdW-DF2 missed our pass mark (0.2 eV and 25%, with differences under 50% off and 85% right in sign). Trends between faces are barely tested. No measured case had a halogen, a precursor or a large ligand, or was on Mo or a compound."], "members": [{"member": "Ir(100)", "rev-vdW-DF2": -0.21, "r²SCAN+rVV10": -0.25, "optB88-vdW": -0.11, "RPBE": -0.12}, {"member": "Rh(100)", "rev-vdW-DF2": -0.02, "r²SCAN+rVV10": -0.08, "optB88-vdW": 0.06, "RPBE": 0.08}], "agreement": {"margin": 0.05, "all methods but RPBE": {"on_each_member's_sign": {"agree": 1, "disagree": 1}, "on_each_pair's_order": {"agree": 1, "disagree": 0}}, "all methods": {"on_each_member's_sign": {"agree": 1, "disagree": 1}, "on_each_pair's_order": {"agree": 1, "disagree": 0}}, "r²SCAN+rVV10 against rev-vdW-DF2": {"on_each_member's_sign": {"agree": 1, "disagree": 0, "too_close_to_tell": 1}, "on_each_pair's_order": {"agree": 1, "disagree": 0}, "mean_difference": -0.05, "mean_absolute_difference_as_percent_of_the_mean_size": 43.5, "mean_absolute_difference_in_changes_between_members_as_percent_of_their_mean_size": 10.5}, "optB88-vdW against rev-vdW-DF2": {"on_each_member's_sign": {"agree": 1, "disagree": 0, "too_close_to_tell": 1}, "on_each_pair's_order": {"agree": 1, "disagree": 0}, "mean_difference": 0.09, "mean_absolute_difference_as_percent_of_the_mean_size": 78.3, "mean_absolute_difference_in_changes_between_members_as_percent_of_their_mean_size": 10.5}, "RPBE against rev-vdW-DF2": {"on_each_member's_sign": {"agree": 1, "disagree": 0, "too_close_to_tell": 1}, "on_each_pair's_order": {"agree": 1, "disagree": 0}, "mean_difference": 0.095, "mean_absolute_difference_as_percent_of_the_mean_size": 82.6, "mean_absolute_difference_in_changes_between_members_as_percent_of_their_mean_size": 5.3}}}, {"quantity": "the barrier, as the rise from the reactants to the highest of them, the top and the products, in eV", "methods_and_checks": ["Plane-wave PAW DFT. rev-vdW-DF2 made the structures and vibrations, from starts that learned potentials proposed, and r²SCAN+rVV10, optB88-vdW and RPBE are single points on those structures. optB88-vdW is close kin to rev-vdW-DF2, so their agreement shows little, and RPBE has no dispersion, so it binds large fragments too weakly. A star marks what is adsorbed. Each fragment is alone in its cell on a clean face, where a film that grows is crowded and rough. Energies are electronic, with no zero-point energy unless they say so. Against 15 barriers of small molecules on Ru, Rh, Ir and NiAl, derived from measurements (three are those of functionals that match molecular beams, one of them RPBE), the mean absolute error was 0.41 eV (46% of the mean size) in rev-vdW-DF2, 0.50 (55%) in r²SCAN+rVV10, 0.35 (39%) in optB88-vdW and 0.16 (18%) in RPBE. On average rev-vdW-DF2 put the 7 from the gas 0.56 eV (77%) too low, the 5 splittings on the surface 0.29 eV (31%) too low and the 3 recombinations 0.28 eV (22%) too high. In rev-vdW-DF2, 29 differences between them of over 0.2 eV (0.87 on average) were 58% off, and 86% had the right sign. So rev-vdW-DF2 missed our pass mark (0.2 eV and 25%, with differences under 50% off and 85% right in sign). RPBE met it. Trends between faces are barely tested. No measured case had a halogen, a precursor or a large ligand, or was on Mo or a silicide."], "members": [{"member": "Ir(100)", "rev-vdW-DF2": 0.43, "r²SCAN+rVV10": 0.45, "optB88-vdW": 0.53, "RPBE": 0.5}, {"member": "Rh(100)", "rev-vdW-DF2": 0.48, "r²SCAN+rVV10": 0.46, "optB88-vdW": 0.56, "RPBE": 0.56}], "agreement": {"margin": 0.05, "all methods but RPBE": {"on_each_member's_sign": {"agree": 2, "disagree": 0}, "on_each_pair's_order": {"agree": 0, "disagree": 0, "too_close_to_tell": 1}}, "all methods": {"on_each_member's_sign": {"agree": 2, "disagree": 0}, "on_each_pair's_order": {"agree": 0, "disagree": 0, "too_close_to_tell": 1}}, "r²SCAN+rVV10 against rev-vdW-DF2": {"on_each_member's_sign": {"agree": 2, "disagree": 0}, "on_each_pair's_order": {"agree": 0, "disagree": 0, "too_close_to_tell": 1}, "mean_difference": 0.0, "mean_absolute_difference_as_percent_of_the_mean_size": 4.4, "mean_absolute_difference_in_changes_between_members_as_percent_of_their_mean_size": null}, "optB88-vdW against rev-vdW-DF2": {"on_each_member's_sign": {"agree": 2, "disagree": 0}, "on_each_pair's_order": {"agree": 0, "disagree": 0, "too_close_to_tell": 1}, "mean_difference": 0.09, "mean_absolute_difference_as_percent_of_the_mean_size": 19.8, "mean_absolute_difference_in_changes_between_members_as_percent_of_their_mean_size": null}, "RPBE against rev-vdW-DF2": {"on_each_member's_sign": {"agree": 2, "disagree": 0}, "on_each_pair's_order": {"agree": 0, "disagree": 0, "too_close_to_tell": 1}, "mean_difference": 0.075, "mean_absolute_difference_as_percent_of_the_mean_size": 16.5, "mean_absolute_difference_in_changes_between_members_as_percent_of_their_mean_size": null}}}]}